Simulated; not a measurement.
{"formula": "LiBaH3", "space_group": "Pm-3m", "property": "orbital make-up of the electronic states", "method": {"name": "r²SCAN, with Löwdin's projections of the states", "program": "our DFT code", "known_error": "In our tests on 61 crystals, our DFT code and VASP agreed within 0.05 eV on a centre and 1 point on a share nine times in ten, but another choice of orbitals often changes a share by 10 to 60% of itself, and typically moves a centre by 0.1 eV, or by 0.3 for an early metal's d and 0.7 for a metal's p."}, "notes": ["Our DFT code projects the states on free atoms' orbitals, made orthogonal by Löwdin's method, and our own script averages over energy, so counts and shares are approximate.", "A shell's centre is the mean energy of the middle 80% of its filled states, over all its element's atoms, and its marks are the means around their 10% and 90% points. Its count includes its share of the bonds, so a formally empty shell has one too.", "Energies are from the valence-band top, and states are counted down to −12 eV, or −17 for Ba 5p. A shell may have gaps between its marks, so its centre is a mean and needn't be a level. Weight in a distant band can pull a mark far out, and the centre too.", "The shares of the highest filled and the lowest empty state are means over any states that are degenerate with them. Those within 0.3 eV can differ, since a flatter band nearby can outweigh that state.", "The rest of the states lies in shells that aren't named, such as most elements' outer s, or in no orbital, as between the atoms. Most metals' empty p shells aren't projected on, so their neighbours' counts and shares take in part of that weight.", "The empty d shell of Ba is projected on for the shares, and not for the counts.", "The d shell of Ba is wide enough to take in part of the neighbours' states, so its weight in the filled states can be too high.", "These states are calculated without spin–orbit coupling, which would split Ba 5p.", "The remaining notes are on the crystal's structure and ground state.", "The gap in r²SCAN is typically 20 to 30% too narrow, by our tests."], "caution": "The crystal's structure or ground state is in some doubt; see the notes after the results.", "values": {"filled_shells": {"Ba 5p": {"electrons_per_atom": 6.0, "centre_eV": -12.11, "lower_mark_eV": -12.5, "upper_mark_eV": -11.4}, "H 1s": {"electrons_per_atom": 1.6, "centre_eV": -1.83, "lower_mark_eV": -2.9, "upper_mark_eV": -0.9}}, "shares_within_0.3_eV_of_the_valence_band_top_percent": {"H 1s": 89, "Ba 5d": 8, "the rest": 3}, "shares_within_0.3_eV_of_the_conduction_band_bottom_percent": {"Ba 5d": 83, "H 1s": 2, "the rest": 15}, "shares_of_the_highest_filled_state_percent": {"H 1s": 97, "the rest": 3}, "shares_of_the_lowest_empty_state_percent": {"Ba 5d": 83, "the rest": 17}}, "structure": {"cell": {"a": 3.999}, "sites": [["Li", "1a", 0, 0, 0], ["Ba", "1b", 0.5, 0.5, 0.5], ["H", "3d", 0.5, 0, 0]], "relaxed_in": "r²SCAN", "starting_structure": "a calculated one from the Materials Project"}, "ground_state": {"method": "r²SCAN", "program": "our DFT code", "energy_above_hull_meV_per_atom": 0, "magnetic_order": "none"}, "notes_on_the_results": {"notes": ["The highest energy at which Ba 5p holds most of the states is −11.68 eV, and the next band begins 7.05 eV above that.", "The remaining notes are on the crystal's structure and ground state.", "Learned potentials relaxed some other structures of this formula and put them higher, and DFT didn't calculate them, so one may still be lower."]}, "run_times": {"this_property": ["Our DFT code, r²SCAN single point with density of states, 2 runs (5 atoms, 7×7×7 k-mesh, 14×14×14 k-mesh for the density of states): 4 s each on 4 vCPUs (AMD EPYC).", "Of these, the runs added for the analysis of the shells (methods run: r²SCAN) used 16 vCPU-seconds.", "Of these, the runs added for the analysis of the band edges (methods run: r²SCAN) used 16 vCPU-seconds.", "A calculation may also rest on runs that weren't added for it."]}}